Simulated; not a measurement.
{"formula": "Sr2WO5", "space_group": "Pnma", "property": "vacancy", "of": {"defect": "O vacancy", "site": ["O", "4a", 0, 0, 0], "charge": 0}, "method": {"name": "r²SCAN supercell, relaxed in a fixed cell", "program": "dft", "known_error": "In 25 pure metals the vacancy's energy was 0.3 eV from the measured one on average and up to 1.1 eV off, and O's in twelve oxides 0.8 eV and up to 1.9; no alloy or metallic compound was checked, and of magnetic compounds only two oxides, whose O vacancies were 0.3 and 0.9 eV too high."}, "notes": ["It is in a supercell of 128 atoms that repeats every 13.1 Å.", "In the compound the chemical potential of O is at most its element's, and wherever it is lower, the vacancy costs less by as much.", "Only the neutral defect was calculated, though in a crystal with a gap a charged one may cost less.", "An element's sites are numbered in the order in which the structure lists them.", "The values leave out spin–orbit coupling.", "The remaining notes are on the crystal's structure and ground state.", "A real form can lie above another if it is made at high pressure or temperature. DFT can also misrank two forms, as r²SCAN puts rutile above anatase, and hcp Co above bcc.", "In a wide-gap oxide of Ti, V, Nb, Ta, Mo or W, the gap in r²SCAN is typically 0 to 15% below the measured edge of absorption, by our tests."], "caution": "Some of these results are doubtful; see the notes after them.", "structure": {"cell": {"a": 7.21, "b": 5.548, "c": 10.946}, "sites": [["Sr", "4c", 0.021, 0.25, 0.2166], ["Sr", "4c", 0.3173, 0.25, 0.9149], ["W", "4c", 0.3124, 0.25, 0.5644], ["O", "4a", 0, 0, 0], ["O", "4c", 0.227, 0.25, 0.3955], ["O", "4c", 0.4594, 0.25, 0.7042], ["O", "8d", 0.1605, 0.002, 0.61]], "relaxed_in": "r²SCAN", "starting_structure": "a calculated one from the Materials Project"}, "values": {"formation_energy_with_its_atom_put_in_its_element_eV": 5.49, "the_same_with_no_atom_moved_eV": 6.1, "element_as": "O₂ molecules", "change_of_net_moment_muB": 0.0}, "ground_state": {"method": "r²SCAN", "program": "dft", "energy_above_hull_meV_per_atom": 13, "magnetic_order": "none"}, "notes_on_the_results": {"notes": ["Another defect let the crystal relax to a form that is 2 meV per atom lower, so the crystal is unstable at 0 K, and these numbers are for the undistorted form.", "Of the sites that DFT relaxed, the cheapest is O1.", "Relaxing moves the nearest atoms: 2 W by 0.07 Å inwards on average.", "The crystal's gap in r²SCAN is 3.34 eV, and the vacancy leaves 2.0 electrons in it, about 2.8 eV above the valence band.", "A learned potential (PET-OMat) finds the crystal itself ready to distort, which may be its own error, so DFT started from the undistorted crystal. Other minima weren't looked for, and one may be lower. Also relaxed: O3, 0.02 eV higher (its largest move is O's 0.79 Å, its shortest new contact is O–Sr at 2.51 Å and its highest filled level lies about 2.7 eV above the valence band); O4, 0.04 eV higher (its largest move is O's 0.56 Å and its highest filled level lies about 2.7 eV above the valence band); O2, 0.52 eV higher (its largest move is O's 0.20 Å and its highest filled level lies about 2.7 eV above the valence band).", "The remaining notes are on the crystal's structure and ground state.", "The crystal lies 13 meV per atom above another structure of this formula, one from our own calculations in space group C2/m."]}, "run_times": {"this_property": ["The learned potential PET-OMat, relaxations of a supercell with a vacancy (127 atoms, 4 defect positions): 3.1 min on 16 vCPUs (Intel Xeon).", "r²SCAN relaxation in a fixed cell, 5 runs (4 k-points): from 45 s (128 atoms, 6 steps) to 2.0 min (127 atoms, 11 steps) on 16 vCPUs (AMD EPYC), summing to 7.2 min.", "r²SCAN single point, 13 runs: from 44 s (127 atoms, 4 k-points) to 2.0 min (127 atoms, 4 k-points, spin-polarised) on 16 vCPUs, summing to 16 min.", "r²SCAN single point, 2 runs (32 atoms): 16 s (16 k-points) and 22 s (32 k-points) on 4 vCPUs (AMD EPYC).", "Together these used 7.2 vCPU-hours.", "Its runs, timed or not, include those on the perfect crystal, but not any shared ones behind its element's energy."]}}